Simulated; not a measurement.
{"formula": "WRu3", "space_group": "P-6m2", "property": "optical response and colour of a metal", "method": {"name": "r²SCAN", "program": "dft", "known_error": "In our tests on 21 metals, its reflectance near 633 nm missed the measured one by 4 percentage points in the median, but by 19 to 28 in copper, TiN and AuAl₂, and in an earlier test by 38 in VN."}, "notes": ["The spectrum is that of independent particles, without local fields or spin–orbit coupling. The free electrons' damping isn't calculated, but taken as 0.1 eV. The transitions between bands are smeared by 0.1 eV, and their lifetimes, which would smooth peaks and dips, are left out.", "A reflectance is a flat surface's at normal incidence, and the colour is that of its mirror reflection in daylight. They and ε are means over polarisations. The film is free-standing and has that mean ε, and the sunlight is AM1.5G. The sphere is far smaller than the wavelength, and a value for a range is a mean over photon energy. The dip is the lowest clear local minimum from 390 to 750 nm, and its place is only rough.", "The lowest plasmon is taken as the first energy at which ε₁ rises through zero with an ε₂ under 2, or under 5 if that zero is sharp. The strongest peak of energy loss can lie far higher. Over 8 eV ε₁ often grazes zero, so the plasmon can be many eV wide, and another zero could have counted. Its energy hasn't been tested against measurement."], "caution": "The crystal's structure or ground state is in some doubt; see the notes after the results.", "structure": {"cell": {"a": 2.737, "c": 8.707}, "sites": [["W", "1a", 0, 0, 0], ["Ru", "1b", 0, 0, 0.5], ["Ru", "2h", "1/3", "2/3", 0.2563]], "relaxed_in": "r²SCAN", "starting_structure": "an ordered model of a disordered alloy, made by putting other elements into a structure from the Materials Project or the Crystallography Open Database and relaxing it with the learned potential PET-OMat"}, "values": {"unscreened_plasma_energy_of_free_electrons_eV": 6.99, "least_unscreened_plasma_energy_over_polarisations_eV": 6.46, "polarisation_of_plasmon_and_onset": "across c", "lowest_plasmon_eV": 10.9, "interband_onset_eV": null, "reflectance_percent": {"450 nm": 72, "550 nm": 67, "633 nm": 68, "650 nm": 69}, "permittivity_at_633_nm": {"ε1": -7.0, "ε2": 44}, "dip_in_reflectance": {"wavelength_nm": 570, "reflectance_percent": 65}, "interband_ε2": {"0.5 eV": 100, "0.75 eV": 61, "1 eV": 45, "1.25 eV": 41, "1.5 eV": 46, "2 eV": 42, "3 eV": 25, "5 eV": 14}, "plasmonic_quality_−ε1/ε2_at_633_nm": 0.16, "colour_CIELAB": {"L*": 86, "a*": 1, "b*": -4, "C*": 4}, "sunlight_absorbed_by_an_opaque_piece_percent": 30, "daylight_through_a_10_nm_film_percent": 8, "width_of_hyperbolic_range_eV": 0.0, "absorption_of_a_small_sphere_in_water_um2_per_um3": {"400 to 700 nm": 6.5, "700 to 1350 nm": 2.8}, "mean_interband_ε2_from_800_to_2500_nm": 54}, "ground_state": {"method": "r²SCAN", "program": "dft", "energy_above_hull_meV_per_atom": 131, "magnetic_order": "none"}, "notes_on_the_results": {"notes": ["The free electrons' plasma energy is 6.99 eV (7.2 across c and 6.5 along c). The plasmon is given for light polarised across c, where the crystal conducts best. That polarisation's ε₁ first rises through zero at 1.17 eV, but with an ε₂ of 45 that is too damped to count as a plasmon. The lowest zero that is sharp, or has little loss, is the plasmon at 10.90 eV.", "Up to 8 eV, the mean ε₂ of the transitions between bands has a local peak of 56 at 1.7 eV. For light polarised across c, the ε₂ of the transitions between bands is already over 1 at 0.3 eV, the lowest energy that is looked at, so no onset is given. A clear window, in which it stays under 1 just above the plasmon, is looked for only where the plasmon lies under 5 eV.", "The absorption of a small sphere of it in water has no strong, clear peak between 0.5 and 5 eV, but rises to 30 μm² per μm³ by 5 eV. The sphere's plasmon needs ε₁ near −3.5 and a small ε₂.", "From 1.18 eV to 1.80 eV, ε₁ is negative for one polarisation and positive for another, and that is the widest of several such stretches. But to count as hyperbolic it has to be larger in size than ε₂ in both, and no such range is 0.05 eV wide. Within that stretch it comes nearest at 1.38 eV, where ε is 10 + 46i across c and −9.2 + 40i along c.", "The remaining notes are on the crystal's structure and ground state.", "The crystal lies 131 meV per atom above another structure of this formula, one from the Materials Project in space group P6_3/mmc."]}, "run_times": {"this_property": ["r²SCAN single point with independent-particle optics (4 atoms, 1,280 k-points, 39 empty bands): 6.8 min on 4 vCPUs (AMD EPYC)."]}}